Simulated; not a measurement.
{"formula": "Sr2FePdO6", "space_group": "R-3", "property": "magnetic moments under pressure", "method": {"name": "r²SCAN+U (U = 2.5 eV on Fe), from cells of slightly less and more volume with the shape and atoms relaxed, at 0 K", "program": "dft", "known_error": "In our tests of r²SCAN on three strongly magnetic metals, the net moment's fall with pressure was within 12% of the measured one in two of them, but three times too small in YFe₂, and in 29 crystals whose d ln m/d ln V was 1 or more, another meta-GGA found no magnetic order in half, and typically differed by a factor of two in the rest."}, "notes": ["The remaining notes are on the crystal's structure and ground state.", "r²SCAN+U can choose the wrong magnetic order, or give one to a crystal that really has none."], "caution": "Some of these results are doubtful; see the notes after them.", "structure": {"cell": {"a": 5.573, "c": 13.441}, "sites": [["Sr", "6c", 0, 0, 0.2501], ["Fe", "3a", 0, 0, 0], ["Pd", "3b", 0, 0, 0.5], ["O", "18f", 0.0013, 0.4569, 0.7493]], "relaxed_in": "r²SCAN+U (U = 2.5 eV on Fe)", "starting_structure": "a calculated one from the Alexandria database"}, "values": {"log_moment_slope_with_log_volume": 0.49, "hydrostatic_bulk_modulus_GPa": 156}, "ground_state": {"method": "r²SCAN+U", "program": "dft", "energy_above_hull_meV_per_atom": 37, "magnetic_order": "ferrimagnetic"}, "notes_on_the_results": {"notes": ["With 2% less and more volume (steps of 0.02 in ln V), and the shape and atoms relaxed, in the same magnetic order, the pressure changes by +3.22 and −3.01 GPa, which is a bulk modulus of 156 GPa. Each 1% of volume changes a by 0.30% and c by 0.39%.", "The integral of the spin density's size, which is 0.52 μB per atom, changes by −1.16% when squeezed and by +0.81% when stretched, so d ln m/d ln V is 0.49. The net moment changes by −0.001 and +0.001 μB per formula unit.", "Its elastic constants didn't settle whether the structure is mechanically stable, and these results are for it with its symmetry kept.", "The remaining notes are on the crystal's structure and ground state.", "In its magnetic order, a distortion shifts atoms by up to 0.02 Å, which is averaged out in the structure that is given.", "The crystal comes out as a metal with its U, which suits insulators: a U favours moments, and an order of charges or orbitals that would open a gap can be missed."]}, "run_times": {"this_property": ["r²SCAN+U relaxation in a fixed cell, 5 runs (20 atoms, 392 k-points, spin-polarised): from 48 s (2 steps) to 1.9 min (4 steps) on 16 vCPUs, summing to 5.8 min."]}}